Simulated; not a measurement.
{"formula": "Co3Mn3Ti2O16", "space_group": "Cm", "property": "relaxed structure and formation energy", "method": {"name": "r²SCAN+U (U = 2.3 eV on Co, 1.7 eV on Mn and 1.4 eV on Ti)", "program": "dft", "known_error": "On oxides and halides with a U in our tests, it missed measured formation enthalpies by 0.03 eV per atom and volumes by 1% on average. Its competing phases and elements may have used any of our builds. Put on one zero, their energies agreed within 0.13 meV per atom in nine of ten, but about one magnetic run in fifty ended in another state."}, "notes": ["A learned potential took the relaxation's first steps, and DFT finished it. No distortion of lower symmetry was looked for, except any that an order of spins or orbitals brings, so the crystal may be unstable against one.", "The hull is built from a list of measured and predicted phases of these elements, in the same method. Most of those were relaxed by a learned potential and then loosely by DFT, which in a few left the potential's cell as it was.", "The energies of the metals with a U, and of O₂, F₂ and Cl₂, each have a shift that is fitted to measured formation enthalpies.", "A label such as Co1 counts that element's sites, in the structure's order.", "The formation energy is relative to Co's fitted energy, Mn's fitted energy, Ti's fitted energy and O₂'s fitted energy.", "Its gap is called direct or indirect in the zone of the magnetic cell, which is twice as large as the crystal's primitive cell and folds its bands.", "In our tests on oxides, the gap in r²SCAN with a U missed measured ones by 0.5 eV on average, and was about as often too wide as too narrow.", "r²SCAN+U can choose the wrong magnetic order, or give one to a crystal that really has none."], "caution": "Some of these results are doubtful; see the notes after them.", "structure": {"cell": {"a": 9.737, "b": 5.632, "c": 8.908, "beta": 90.79}, "sites": [["Co", "2a", 0, 0, 0], ["Co", "4b", 0.0842, 0.2517, 0.499], ["Mn", "2a", 0.3361, 0, 0.4967], ["Mn", "4b", 0.2511, 0.2524, 0.9963], ["Ti", "2a", 0.5013, 0, 0.2182], ["Ti", "2a", 0.8363, 0, 0.7162], ["O", "2a", 0.0059, 0, 0.6052], ["O", "2a", 0.1674, 0, 0.3921], ["O", "2a", 0.1669, 0, 0.892], ["O", "2a", 0.3343, 0, 0.111], ["O", "2a", 0.5015, 0, 0.6077], ["O", "2a", 0.6493, 0, 0.3834], ["O", "2a", 0.686, 0, 0.8735], ["O", "2a", 0.8338, 0, 0.1075], ["O", "4b", 0.085, 0.2448, 0.1083], ["O", "4b", 0.2496, 0.2476, 0.609], ["O", "4b", 0.4103, 0.2798, 0.8782], ["O", "4b", 0.4293, 0.2237, 0.3771]], "relaxed_in": "r²SCAN+U (U = 2.3 eV on Co, 1.7 eV on Mn and 1.4 eV on Ti)", "before_relaxation": {"source": "a calculated one from the Materials Project", "space_group": "Cm", "cell": {"a": 9.821, "b": 5.698, "c": 9.026, "beta": 90.81}, "sites": [["Co", "2a", 0, 0, 0], ["Co", "4b", 0.0834, 0.2522, 0.4995], ["Mn", "2a", 0.3357, 0, 0.4984], ["Mn", "4b", 0.252, 0.2522, 0.9979], ["Ti", "2a", 0.5032, 0, 0.2167], ["Ti", "2a", 0.8352, 0, 0.715], ["O", "2a", 0.0058, 0, 0.6066], ["O", "2a", 0.1658, 0, 0.3949], ["O", "2a", 0.167, 0, 0.8933], ["O", "2a", 0.3357, 0, 0.1137], ["O", "2a", 0.5028, 0, 0.6075], ["O", "2a", 0.6484, 0, 0.384], ["O", "2a", 0.6866, 0, 0.8751], ["O", "2a", 0.8351, 0, 0.1086], ["O", "4b", 0.0842, 0.2458, 0.1107], ["O", "4b", 0.2504, 0.2507, 0.6114], ["O", "4b", 0.4114, 0.2807, 0.8792], ["O", "4b", 0.4293, 0.2229, 0.3785]]}}, "values": {"formation_energy_eV_per_atom": -1.779, "energy_above_hull_meV_per_atom": 117, "band_gap_eV": 1.59, "gap_is_direct": true, "least_direct_gap_eV": 1.59, "density_g_per_cm3": 4.71, "volume_Å3_per_atom": 10.18, "magnetic_order": "antiferromagnetic", "kind_of_order_is_decided_in_this_method": true, "net_moment_μB_per_formula_unit": 0.0, "dimensions_of_bonding": 3, "is_polar": true, "nearest_neighbours_Å": {"Co–O": 1.85, "Ti–O": 1.87, "Mn–O": 1.88}, "neighbours": {"Co1 and Co2": "6 O at 1.85 to 1.90 Å [CoO₆ octahedron, angles 82 to 98°]", "Mn1 and Mn2": "6 O at 1.88 to 1.92 Å [MnO₆ octahedron, angles 83 to 98°]", "Ti1 and Ti2": "6 O at 1.87 to 2.05 Å [TiO₆ octahedron, angles 75 to 97°]", "O1 and O6": "2 Co at 1.85 to 1.87 Å and 1 Ti at 1.94 to 2.05 Å", "O2 and O5": "1 Mn at 1.88 Å and 2 Co at 1.89 to 1.90 Å", "O3 and O8": "2 Mn at 1.88 Å and 1 Co at 1.89 to 1.90 Å", "O4 and O7": "1 Ti at 1.87 to 2.04 Å and 2 Mn at 1.88 to 1.92 Å", "O9, O10, O11 and O12": "1 Co at 1.85 to 1.87 Å, 1 Mn at 1.89 to 1.92 Å and 1 Ti at 1.90 to 2.03 Å"}, "shortest_distances_of_other_pairs_Å": {"Mn–Mn": 2.79, "Co–Mn": 2.79, "Co–Co": 2.8, "Co–Ti": 2.97, "Mn–Ti": 2.97}, "lowest_mixture_of_other_formulas": [{"formula": "MnO2", "space_group": "P4_2/mnm", "share_of_atoms": 0.375, "formation_energy_eV_per_atom": -1.836, "structure_is_from": "the Materials Project"}, {"formula": "Co3O4", "space_group": "Fd-3m", "share_of_atoms": 0.292, "formation_energy_eV_per_atom": -1.309, "structure_is_from": "the Materials Project"}, {"formula": "TiO2", "space_group": "I4_1/amd", "share_of_atoms": 0.25, "formation_energy_eV_per_atom": -3.301, "structure_is_from": "the Materials Project"}, {"formula": "O2", "share_of_atoms": 0.083}], "energy_above_that_mixture_meV_per_atom": 117}, "notes_on_the_results": {"notes": ["Through its 6 O, Co1 shares edges with 4 Mn and 1 Ti, and corners with 2 Ti. Through its 6 O, Co2 shares edges with 2 Co, 2 Mn and 1 Ti, and corners with 2 Ti. Through its 6 O, Mn1 shares edges with 4 Co and 1 Ti, and corners with 2 Ti. Through its 6 O, Mn2 shares edges with 2 Co, 2 Mn and 1 Ti, and corners with 2 Ti. Through its 6 O, Ti1 shares edges with 2 Co and 1 Mn, and corners with 2 Co and 4 Mn. Through its 6 O, Ti2 shares edges with 1 Co and 2 Mn, and corners with 4 Co and 2 Mn.", "The TiO₂ in the mixture lies 8 meV per atom below its usual form, which is in space group P4_2/mnm (COD 9001681).", "No other structure of this formula was found to lie lower.", "Occupations of the d shells' natural orbitals, out of 1 for each spin, with U = 2.3 eV on Co and 1.7 eV on Mn and 1.4 eV on Ti: Co1, majority 1.00, 0.99 × 2, 0.56, 0.51 and minority 0.99 × 2, 0.47, 0.35, 0.23; Co2, majority 1.00, 0.99 × 2, 0.55, 0.53 and minority 0.99 × 2, 0.48, 0.36, 0.21; Mn1, majority 0.99 × 3, 0.50, 0.49 and minority 0.34, 0.32, 0.14, 0.12, 0.10; Mn2, majority 0.99 × 3, 0.50, 0.49 and minority 0.34, 0.32, 0.14, 0.12, 0.10. Other sites are left out.", "The electrons with a U may settle in several states, and this is the lowest that a search found in this cell."]}, "run_times": {"relaxation_and_ground_state": ["The learned potential PET-OMat, first guess at the structure, which DFT may not use (24 atoms): 17 s on 4 vCPUs (Intel Xeon).", "r²SCAN+U single point, 65 runs (spin-polarised): from 11 s (24 atoms, 48 k-points, light settings) to 1.7 min (24 atoms, 96 k-points, light settings) on 16 vCPUs, summing to 33 min.", "r²SCAN+U single point, 5 runs (24 atoms): from 19 s (48 k-points, light settings) to 3.1 min (36 k-points, spin-polarised) on 4 vCPUs (AMD EPYC), summing to 8.9 min.", "r²SCAN+U search for the lowest filling of the orbitals, 3 runs (spin-polarised, light settings): from 92 s (48 atoms, 8 k-points) to 7.9 min (24 atoms, 16 k-points) on 4 vCPUs (AMD EPYC), summing to 15 min.", "r²SCAN+U single point, 3 runs (24 atoms, spin-polarised): from 59 s (96 k-points, light settings) to 2.2 min (48 k-points) on 16 vCPUs (AMD EPYC), summing to 4.7 min.", "r²SCAN+U single point (24 atoms, 36 k-points, spin-polarised): 4.4 min on 4 vCPUs (AMD EPYC).", "r²SCAN+U relaxation, 5 runs (spin-polarised): from 35 s (24 atoms, 48 k-points, 6 steps) to 1.8 min (24 atoms, 180 k-points, 4 steps) on 16 vCPUs (AMD EPYC), summing to 4.9 min.", "r²SCAN+U relaxation, with its SCF unconverged (24 atoms, 128 k-points, spin-polarised, 4 steps): 14 min on 16 vCPUs (AMD EPYC).", "r²SCAN+U relaxation (24 atoms, 128 k-points, spin-polarised, 11 steps): 34 min on 32 vCPUs (AMD EPYC).", "r²SCAN+U single point with band energies, 2 runs (48 atoms, 90 k-points, spin-polarised): 2.0 min (bands at 38 k-points) and 2.5 min (bands at 73 k-points) on 16 vCPUs (AMD EPYC).", "Together these used 36 vCPU-hours."]}}